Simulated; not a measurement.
{"formula": "Ca5MgTe6", "space_group": "C2/m", "property": "point defect", "of": {"defect": "interstitial H"}, "method": {"name": "DD-RSH-CAM supercell at one k-point, with the atoms held where r²SCAN+rVV10 left them after a search in PBEsol, and corrected for its size", "program": "VASP 6.6.1, with our DFT code for the band gap and the permittivities, and pydefect 0.10.1 for the correction", "known_error": "Hydrogen's levels were 0.13 eV from measured ones on average in eight semiconductors."}, "notes": ["Charges from +1 to −1 were calculated, in a supercell of 48 atoms whose images lie 11.8 Å apart. There, at one mean-value k-point, away from Γ, VASP relaxed twelve defect structures with PBEsol, and then, with r²SCAN+rVV10, the best at each charge that the defect held. A relaxation stops, often at its first step in the second functional, once it is predicted to gain under 4 meV more in the first or 8 meV in the second, and that gain is counted. One that runs out of steps may have up to 50 meV left. The size correction (after Kumagai and Oba) uses a static permittivity of 13.2 to 13.5 by axis.", "VASP then ran DD-RSH-CAM on four of the defect's structures and on the perfect cell, with the atoms held. Those are the states that were stable in r²SCAN or might become so, and the hybrid hasn't tested any other charge. The valence-band top is the perfect cell's highest level, moved by r²SCAN's step from its k-point to the true top, and the gap of 2.8 eV is DD-RSH-CAM's by our DFT code. These values leave out spin–orbit coupling, which narrows the ground state's gap by 0.27 eV. DD-RSH-CAM's share of exact exchange falls from 100% at short range to 16% at long range, which is the inverse of the crystal's electronic permittivity, and is half way between at 0.4 Å.", "Only its likeliest places were calculated, so a lower one may have been missed. Only the nearest neighbours are listed, so longer bonds may be left out.", "The remaining notes are on the crystal's structure and ground state.", "The gap in r²SCAN+rVV10 is typically 20 to 30% too narrow, by our tests.", "With spin–orbit coupling a gap in r²SCAN+rVV10 is usually too narrow, so it needn't be nearer the real one than the gap without."], "values": {"host_band_gap_eV": 2.78, "stable_charges": [1, -1], "transition_levels": [{"charges": "+1/-1", "above_valence_band_eV": 1.31, "below_conduction_band_eV": 1.47}]}, "structure": {"cell": {"a": 7.693, "b": 13.328, "c": 7.691, "beta": 109.49}, "sites": [["Ca", "2a", 0, 0, 0], ["Ca", "4g", 0, 0.3307, 0], ["Ca", "4h", 0, 0.166, 0.5], ["Mg", "2d", 0, 0.5, 0.5], ["Te", "4i", 0.2592, 0, 0.7438], ["Te", "8j", 0.2425, 0.3384, 0.7435]], "relaxed_in": "r²SCAN+rVV10", "starting_structure": "a calculated one from the Alexandria database"}, "ground_state": {"method": "r²SCAN+rVV10", "program": "our DFT code", "energy_above_hull_meV_per_atom": 21, "magnetic_order": "none"}, "repeats": [{"of": "the study of a defect in DD-RSH-CAM", "report": ["Our DFT code repeated one DD-RSH-CAM run for each charge that counts, on the structure that was picked from VASP's runs, with its own PAW files. Counting from the valence-band top, it has (+1/−1) at 1.31 eV (1.31 eV). VASP's values are in brackets. The gap, the step from the supercell's k-point to the true valence-band top and the permittivity weren't repeated. Our DFT code's orbitals weren't examined, so VASP's runs decide which states count."], "run_times": {"this_calculation": ["Our DFT code, DD-RSH-CAM single point, 4 runs (1 k-point): from 11 min (48 atoms) to 26 min (49 atoms, spin-polarised) on 16 vCPUs (Intel Xeon), summing to 72 min.", "pydefect, finite-size charge corrections, 2 runs: 2 to 4 s each on 4 vCPUs (Intel Xeon).", "Our DFT code, r²SCAN+rVV10 single point with band energies (12 atoms, 4×4×4 k-mesh, bands at 26 k-points): 16 s on 16 vCPUs (Intel Xeon).", "Together these used 19 vCPU-hours."]}}], "notes_on_the_results": {"notes": ["As the Fermi level rises through the gap, the defect's charge goes from +1 to −1. (+1/−1) lies 1.31 eV above the valence-band top and 1.47 eV below the conduction-band bottom. It takes more than one electron at once (negative U), and there the charge 0 lies 0.43 eV higher.", "Counting from the valence-band top, the study from r²SCAN+rVV10's energies, in HSE06's gap of 2.4 eV, has (+1/−1) at 1.07 eV. That puts (+1/−1) 1.30 eV below HSE06's conduction-band bottom.", "At a charge of +1, it has 1 Te at 1.75 Å. At a charge of −1, it has 4 Ca at 2.34 to 2.43 Å."]}, "run_times": {"this_property": ["Our DFT code, r²SCAN DFPT permittivity and Born charges with their ground state (12 atoms, 36 k-points, further k-points of its own for the field's response): 39 s on 16 vCPUs (AMD EPYC).", "Our DFT code, RPA@r²SCAN dielectric matrix at one q-point with its ground state (12 atoms, 1 k-point, 1,551 empty bands, 150 eV screening cutoff): 54 s on 16 vCPUs (Intel Xeon).", "Our DFT code, DD-RSH-CAM single point (12 atoms, 3×3×3 k-mesh): 1.9 min on 16 vCPUs (Intel Xeon).", "Our DFT code, DD-RSH-CAM's screened stand-in single point with band energies, 2 runs (12 atoms, 3×3×3 k-mesh): 2.5 min (bands at 3 k-points) and 3.1 min (bands at 1 k-point) on 16 vCPUs (Intel Xeon).", "Our DFT code, r²SCAN single point, 2 runs (12 atoms): 12 s (3×3×3 k-mesh) and 20 s (5×5×5 k-mesh) on 4 vCPUs (AMD EPYC).", "Our DFT code, r²SCAN single point with band energies (12 atoms, 3×3×3 k-mesh, bands at 73 k-points): 13 s on 16 vCPUs (AMD EPYC).", "Our DFT code, r²SCAN single point with band energies, 2 runs (12 atoms, 3×3×3 k-mesh): 17 s (bands at 23 k-points) and 18 s (bands at 32 k-points) on 4 vCPUs (AMD EPYC).", "Our DFT code, HSE06 single point with band energies, 2 runs (12 atoms, 3×3×3 k-mesh): 82 s (bands at 1 k-point) and 2.7 min (bands at 3 k-points) on 16 vCPUs (AMD EPYC).", "Our DFT code, r²SCAN single point with band energies (12 atoms, 4×4×4 k-mesh, bands at 4 k-points): 11 s on 4 vCPUs (AMD EPYC).", "Our DFT code, r²SCAN DFPT Γ-point phonons, permittivity and Born charges with their ground state (12 atoms, 36 k-points, further k-points of its own for the field's response): 73 s on 16 vCPUs (AMD EPYC).", "pydefect, finite-size charge corrections, 18 runs: 2 to 3 s each on 4 vCPUs, summing to 41 s.", "Its runs, timed or not, include those on the perfect crystal, and the semilocal search for the defect's structures."]}}